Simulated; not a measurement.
{"formula": "C10H9CuN2O8", "space_group": "P-1", "property": "refractive index and optical absorption", "method": {"name": "r²SCAN+rVV10 by independent particles, moved to HSE06's gap, without excitons, local fields, phonons or spin–orbit coupling", "program": "dft", "known_error": "In our tests on three crystals of molecules or rare-gas atoms the refractive index was 6 to 9% too high, partly because their relaxed cells are denser than the measured ones."}, "notes": ["The onsets rest on HSE06's gap, which is too narrow in such crystals, and leave out excitons, which lower a real edge and so take back much of that error, or reverse it. In our two tests, that gap lay 0.3 and 0.4 eV above the measured edge of absorption.", "Coordinates of k are in the reciprocal axes of the conventional cell.", "The remaining notes are on the crystal's structure and ground state.", "r²SCAN binds monovalent Cu in oxides too weakly against divalent Cu and the metal, by about 0.1 eV for each Cu atom in our test against measurement. So it makes Cu₂O unstable against CuO and Cu, though the real one is stable.", "r²SCAN+rVV10 puts Cu's and Ag's filled d levels too high, so such a compound's gap is typically 0.6 to 1.1 eV too narrow, and can close."], "caution": "Some of these results are doubtful; see the notes after them.", "values": {"refractive_index_at_long_wavelengths": 1.86, "electronic_permittivity": 3.46, "refractive_index_at_589_nm": 1.96, "refractive_index_at_589_nm_by_polarisation": {"at 12° from c": 1.61, "at 51° from b": 2.04, "at 40° from b": 2.19}, "birefringence_at_long_wavelengths": 0.453, "birefringence_at_589_nm": 0.579, "abbe_number": null, "onset_of_direct_absorption_at_1_per_μm_eV": 2.86, "onset_above_band_gap_eV": 0.69, "onset_of_direct_absorption_at_10_per_μm_eV": 3.0, "direct_absorption_at_589_nm_per_μm": 0, "efficiency_of_an_ideal_solar_cell_0.5_μm_thick_by_direct_absorption_percent": 8.1}, "structure": {"cell": {"a": 6.457, "b": 9.542, "c": 9.343, "alpha": 96.79, "beta": 107.1, "gamma": 94.92}, "sites": [["N", "2i", 0.028, 0.1634, 0.2014], ["N", "2i", 0.1561, 0.9327, 0.8683], ["H", "2i", 0.0461, 0.3365, 0.8813], ["H", "2i", -0.0087, 0.2658, 0.1988], ["H", "2i", 0.0044, 0.2064, 0.517], ["H", "2i", 0.172, 0.6145, 0.4935], ["H", "2i", 0.2698, 0.571, 0.7902], ["H", "2i", 0.2704, 0.5688, 0.9555], ["H", "2i", 0.3336, 0.7382, 0.5998], ["H", "2i", 0.3272, 0.3854, 0.3432], ["H", "2i", 0.393, 0.9818, 0.6269], ["Cu", "2i", 0.423, 0.8678, 0.9546], ["C", "2i", 0.0765, 0.8844, 0.1874], ["C", "2i", 0.0972, 0.7396, 0.1762], ["C", "2i", 0.1359, 0.071, 0.8771], ["C", "2i", 0.2301, 0.1346, 0.268], ["C", "2i", 0.2598, 0.9853, 0.2599], ["C", "2i", 0.2984, 0.6965, 0.2385], ["C", "2i", 0.3009, 0.2568, 0.6343], ["C", "2i", 0.3064, 0.5399, 0.227], ["C", "2i", 0.4642, 0.9407, 0.3197], ["C", "2i", 0.4845, 0.7965, 0.3093], ["O", "2i", 0.1381, 0.1572, 0.5587], ["O", "2i", 0.1778, 0.7019, 0.5599], ["O", "2i", 0.2356, 0.6256, 0.8725], ["O", "2i", 0.2798, 0.3828, 0.6572], ["O", "2i", 0.2983, 0.1663, 0.9416], ["O", "2i", 0.2984, 0.4667, 0.1088], ["O", "2i", 0.3024, 0.4905, 0.3518], ["O", "2i", 0.3824, 0.2342, 0.334]], "relaxed_in": "r²SCAN+rVV10", "starting_structure": "a measured one from the Crystallography Open Database"}, "ground_state": {"method": "r²SCAN+rVV10", "program": "dft", "energy_above_hull_meV_per_atom": 172, "magnetic_order": "none"}, "notes_on_the_results": {"notes": ["Every transition is moved up by 1.20 eV, which makes the least direct gap 2.18 eV, as in HSE06. That is also its band gap.", "The transition across r²SCAN+rVV10's least direct gap, at the zone-boundary point k = (−0.5, 0.5, 0.5), is forbidden or nearly so: its Kane energy 2|p|²/m is under 0.01 eV. No transition at that point up to 3.0 eV higher has a mean Kane energy of 1 eV.", "Direct absorption that is under 1 per μm, but can still matter in a thick piece, begins at the least direct gap of 2.18 eV.", "Some polarisation reaches 1 per μm at 2.18 eV, but from 2.45 to 2.84 eV none does, and only at 3.50 eV do they all. The first polarisation lies nearly perpendicular to the ac plane and the last at 21° from c, 74° apart. In between, the strongest absorption falls back to 0.01 per μm, at 2.74 eV.", "Up to 9 eV, the mean ε₂, smoothed by 0.1 eV, has 5 peaks, of which the lowest in energy and the most prominent are 1.3 at 3.1 eV, 3.2 at 3.8 eV, 3.9 at 5.6 eV and 2.1 at 8.6 eV.", "The mean index rises by 0.0927 from 656 to 486 nm, for an Abbe number of 10.4, which doesn't count, since the crystal absorbs at or near those wavelengths.", "Sunlight (AM1.5G) offers 11.0 mA/cm² above the band gap of 2.18 eV, of which a film 500 nm thick on a mirror, with no reflection at its front, absorbs 4.7. With only the radiative loss of a perfect absorber with that gap, a film's efficiency would be 8.1%. That is as uncertain as the absorption near the edge.", "The shift exceeds the gap that it corrects, so the strength of the absorption near the edge is uncertain. Local fields, which are strong in a molecule or a molecular ion, would lower the index most along its bonds, and can halve the birefringence, though they hardly changed a carbonate's.", "A weaker band lies below the main absorption, and the onset at 1 per μm may be either's.", "The remaining notes are on the crystal's structure and ground state.", "Its volume ends 7% smaller than in the measured structure from which it began. The calculation leaves out thermal and zero-point expansion."]}, "run_times": {"this_property": ["HSE06 single point with band energies (60 atoms, 24 k-points, bands at 8 k-points): 79 s on 32 vCPUs (Intel Xeon).", "r²SCAN+rVV10 single point with independent-particle optics (60 atoms, 72 k-points, 36-point k-mesh for the optics, 263 bands, k·p interpolation between the k-points): 2.7 min on 16 vCPUs (Intel Xeon).", "r²SCAN+rVV10 single point with independent-particle optics (60 atoms, 72 k-points, 1 k-point for the optics, 71 empty bands): 2.1 min on 16 vCPUs (Intel Xeon).", "Together these used 2.0 vCPU-hours."]}}